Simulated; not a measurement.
{"material": "amorphous Y₂O₃", "defect": "H in place of O", "method": "These results are calculated by density functional theory, in the hybrid HSE06 unless a key names another functional. The film is modelled by 6 periodic cells, with no surface, which were chosen from 12 for a low energy and a wide gap. First the learned potential PET-MAD-S 1.6 quenched them from the melt at about 600 K/ps, with springs to keep hot anions from pairing. r²SCAN then aged each by keeping whichever of over 100 local disturbances lowered it, and r²SCAN+rVV10 relaxed it to zero stress. Plain r²SCAN then relaxed its atoms once more. Each site is a random O atom of a cell. The film only relaxes about the defect, and isn't melted or annealed with it, so an impurity that was there during growth may be bonded otherwise. Our plane-wave PAW DFT code relaxed each charge at fixed volume and spin, first in r²SCAN (500 eV) from distorted starts and from the neighbouring charges' structures, and then in HSE06 (450 eV) from the best of those, at the k-point (¼, ¼, ¼), with Γ too for the band edges. Spin–orbit coupling and zero-point motion are left out. Charged cells have Kumagai and Oba's correction, and vertical levels that of Gake et al., both in our own code, with the film's dielectric constants from perturbation theory in r²SCAN, at Γ in one to three of its cells.", "known_error": "In our tests, mostly on vacancies, H and main-group guests in oxides and nitrides, a site's thermodynamic level in HSE06 moved by 0.05 eV in VASP at the same structures (root mean square), by 0.2 in a cell four times as large, and by 0.2 with 60% more starts, which moved a mean of six sites by 0.1. Most hardly moved, and a few by 1 eV or more. Those starts moved HSE06's vertical levels by 0.4 eV, and formation energies in both HSE06 and r²SCAN by 0.2, apart from two sites in Si₃N₄. Where we compared them, HSE06's gaps of such cells lay from about 1.5 eV under measured ones (SiO₂ and AlN) to about 1 over (Nb₂O₅), so whether a level near an edge is in a real film's gap isn't settled.", "check_against_measurements": "In HSE06, eleven vertical levels in amorphous oxides were 0.9 eV from measured absorption, photoemission and detrapping energies (root mean square), which misses our bar of 0.6, though an absorption also has the attraction that these leave out. The error in a change was 1.2 eV, against 2.1 for predicting none. HSE06's thermodynamic levels in two silicate glasses failed against redox potentials in melts: under 80% of pairs were in order, and changes were worse than predicting none. A melt compensates each charge and these cells don't, and the errors follow the defect's charge, by about 1 eV for each unit.", "definitions": "A level is the Fermi level at which two relaxed charges are equal in energy, whatever barrier lies between them. A vertical level keeps the atoms of its first charge, and has no attraction between electron and hole. Each method's edges are its own highest filled and lowest empty levels of the same cell with nothing added. They can be tail states, and they and the film's own traps can lie on the miscoordinated atoms that a fast quench leaves. U is the level at which a charge gains an electron less that at which it loses one. It is given only at sites where every carrier is on or beside the defect, so its mean needn't be the difference of the mean levels. A carrier counts as spread if under about half of it lies in a sphere of 15 atoms' volume. So small a cell can't hold a shallow, hydrogen-like state. A state with no unpaired electron is spin-restricted. Each method has its own state of each charge, which is the lowest that it found, except that one with a spread carrier has to be 0.7 eV lower to count, and one with a carrier trapped elsewhere 0.5 eV. Charges that weren't tried can be lower, as the film itself can trap further carriers. A bond is any contact within 0.45 Å of the covalent radii's sum that no third atom bridges at over 80°. Formation energies have the Fermi level at the method's own valence edge, and exchange atoms with H₂ molecules and O₂ molecules. They leave out what the glass itself gained, where undoing the defect shows a gain. An atom's spin or share is that in its Voronoi cell.", "charges_tried": ["+1", "0", "−1"], "site": "3 of 6", "place_angstrom": [9.44, 4.22, 9.52], "bonds_of_the_O_that_was_there_in_r2scan": "Y at 2.21, Y at 2.29, Y at 2.29, Y at 2.63, Y at 2.81 Å", "the_host_cells_atoms_by_number_of_bonds_in_r2scan": {"O": {"3": 8, "4": 50, "5": 5}, "Y": {"5": 8, "6": 29, "7": 5}}, "structure_before_relaxing_made_from_the_r2scan_host": {"lattice_angstrom": [[11.461, 0.265, 0.094], [0.265, 11.883, 0.125], [0.094, 0.125, 11.383]], "positions_angstrom": {"O1": [6.71, 1.31, 3.44], "O2": [4.58, 6.41, 10.09], "O3": [4.72, 5.18, 1.33], "O4": [3.62, 2.58, 8.12], "O5": [1.41, 2.02, 0.9], "O6": [9.84, 6.15, 3.15], "O7": [6.94, 0.76, 10.71], "O8": [3.59, 11.79, 5.67], "O9": [6.37, 10.37, 5.08], "O10": [2.15, 11.18, 8.25], "O11": [0.48, 10.54, 5.51], "O12": [2.15, 4.86, 11.24], "O13": [4.15, 1.92, 2.2], "O14": [1.6, 4.61, 2.91], "O15": [4.21, 11.12, 2.87], "O16": [2.88, 2.6, 5.21], "O17": [5.67, 2.54, 5.7], "O18": [8.7, 9.06, 3.64], "O19": [7.42, 6.36, 9.62], "O20": [11.04, 9.71, 8.73], "O21": [11.28, 8.02, 6.42], "O22": [7.31, 3.06, 0.83], "O23": [10.63, 5.05, 0.71], "O24": [3.86, 7.91, 2.62], "O25": [1.41, 9.98, 10.68], "O26": [9.98, 2.4, 0.68], "O27": [8.78, 3.75, 6.61], "O28": [8.49, 0.6, 5.7], "O29": [8.32, 6.71, 6.5], "O30": [1.1, 4.23, 8.65], "O31": [-0.27, 1.74, 9.38], "O32": [0.36, 8.18, 3.08], "O33": [2.91, 9.12, 5.62], "O34": [4.68, 5.31, 4.42], "O35": [1.42, 7.47, 0.61], "O36": [7.16, 11.08, 1.8], "O37": [1.02, 0.93, 3.74], "O38": [6.87, 3.22, 9.31], "O39": [7.2, 8.75, 0.53], "O40": [5.21, 5.1, 7.82], "O41": [10.17, 2.69, 3.69], "O42": [10.24, 11.42, 3.48], "O43": [10.7, 6.84, 9.01], "O44": [4.76, 9.11, 8.6], "O45": [5.89, 11.78, 7.91], "O46": [9.0, 0.25, 9.08], "O47": [8.81, 9.64, 6.3], "O48": [10.35, 11.24, 0.39], "O49": [10.15, 7.96, 0.41], "O50": [6.57, 7.58, 3.22], "O51": [7.8, 4.4, 3.88], "O52": [0.31, 1.78, 6.39], "O53": [4.58, 9.03, 11.45], "O54": [4.51, 3.21, 10.85], "O55": [1.48, 11.01, 1.97], "O56": [2.05, 7.65, 8.48], "O57": [11.37, 4.82, 5.98], "O58": [4.24, 12.1, 10.81], "O59": [2.87, 5.96, 6.44], "O60": [7.75, 5.72, 1.06], "O61": [5.25, 7.91, 6.1], "O62": [7.92, 9.5, 9.15], "Y63": [11.04, 1.03, 2.0], "Y64": [9.46, 8.31, 7.87], "Y65": [5.46, 9.4, 2.04], "Y66": [8.03, 11.24, 3.84], "Y67": [7.23, 8.31, 5.23], "Y68": [8.01, 11.31, 7.62], "Y69": [7.66, 2.53, 5.04], "Y70": [4.81, 10.2, 6.58], "Y71": [10.77, 3.45, 7.81], "Y72": [10.59, 9.27, 4.7], "Y73": [9.08, 3.98, 2.0], "Y74": [9.42, 5.37, 5.15], "Y75": [1.3, 9.39, 7.14], "Y76": [3.5, 6.97, 0.63], "Y77": [10.61, 0.78, 5.13], "Y78": [6.14, 5.49, 2.93], "Y79": [0.55, 7.94, 10.06], "Y80": [7.42, 4.87, 7.98], "Y81": [0.34, 3.37, 10.84], "Y82": [11.73, 9.68, 1.36], "Y83": [3.05, 3.69, 1.46], "Y84": [4.22, 4.07, 6.13], "Y85": [2.85, 0.4, 1.17], "Y86": [11.43, 11.69, 9.73], "Y87": [4.18, 7.09, 7.9], "Y88": [8.35, 10.78, 11.15], "Y89": [3.31, 4.37, 9.44], "Y90": [0.86, 6.01, 7.26], "Y91": [8.53, 7.68, 1.98], "Y92": [6.23, 4.71, 11.03], "Y93": [2.33, 1.22, 7.0], "Y94": [0.31, 6.13, 2.0], "Y95": [6.3, 8.26, 10.08], "Y96": [3.45, 10.3, 9.93], "Y97": [6.14, 1.29, 1.32], "Y98": [5.28, 1.55, 9.31], "Y99": [0.92, 3.1, 4.39], "Y100": [3.65, 7.23, 4.65], "Y101": [4.55, 1.22, 4.29], "Y102": [9.39, 6.13, 10.63], "Y103": [8.68, 2.21, 10.31], "Y104": [2.3, 10.75, 4.1], "H105": [9.44, 4.22, 9.52]}}, "gap_in_hse06_ev": 5.29, "gap_in_r2scan_ev": 4.3, "levels": [{"charges": "+1/0", "above_valence_edge_in_hse06_ev": 4.94, "below_conduction_edge_in_hse06_ev": 0.35, "above_valence_edge_in_r2scan_ev": 4.1, "notes_on_hse06": ["Here the spin changes on the atoms beside the H, and hardly on the H itself."]}, {"charges": "0/−1", "above_valence_edge_in_hse06_ev": 5.12, "below_conduction_edge_in_hse06_ev": 0.17, "above_valence_edge_in_r2scan_ev": 4.3, "notes_on_hse06": ["Here the spin changes on the atoms beside the H, and hardly on the H itself."]}], "vertical_levels": [{"from_charge": "0", "to_charge": "+1", "above_valence_edge_in_hse06_ev": 3.87, "below_conduction_edge_in_hse06_ev": 1.42}, {"from_charge": "−1", "to_charge": "0", "above_valence_edge_in_hse06_ev": 3.99, "below_conduction_edge_in_hse06_ev": 1.3}], "u_by_charge_in_hse06_ev": {"0": 0.18}, "states_in_hse06": [{"charge": "+1", "unpaired_electrons": 0, "lowest_of_the_charges_tried_at_fermi_levels": "below 4.94 eV", "formation_energy_in_hse06_ev": 0.94, "formation_energy_in_r2scan_ev": 1.95, "correction_included_in_hse06_ev": 0.06, "bonds_of_the_added_H": "Y at 2.30, Y at 2.39, Y at 2.40 Å", "unpaired_electrons_tried_in_either_method": [0], "starts": {"HSE06": 1, "r²SCAN": 7}, "largest_force_ev_per_angstrom": 0.053, "relaxed_positions_of_atoms_that_moved_over_0.15_angstrom": {"O31": [-0.48, 1.79, 9.38], "Y80": [7.3, 4.94, 7.91], "Y102": [9.37, 6.27, 10.72]}}, {"charge": "0", "unpaired_electrons": 1, "carriers": "on or beside the defect", "lowest_of_the_charges_tried_at_fermi_levels": "above 4.94 eV and below 5.12 eV", "formation_energy_in_hse06_ev": 5.88, "formation_energy_in_r2scan_ev": 6.06, "bonds_of_the_added_H": "Y at 2.28, Y at 2.28, Y at 2.42, Y at 2.64 Å", "atoms_with_most_spin": [{"atom": "Y102", "spin": 0.23, "from_the_added_atom_angstrom": 2.3, "bonds": "O at 2.18, O at 2.22, O at 2.25, H at 2.28, O at 2.41, O at 2.41 Å"}, {"atom": "H105", "spin": 0.14}, {"atom": "Y92", "spin": 0.13, "from_the_added_atom_angstrom": 3.6, "bonds": "O at 2.24, O at 2.31, O at 2.32, O at 2.37, O at 2.40, O at 2.51, O at 2.69 Å"}], "other_minima": [{"uncorrected_energy_over_this_in_hse06_ev": 0.14, "unpaired_electrons": 1}], "unpaired_electrons_tried_in_either_method": [1], "starts": {"HSE06": 2, "r²SCAN": 10}, "largest_force_ev_per_angstrom": 0.019, "relaxed_positions_of_atoms_that_moved_over_0.15_angstrom": {"O31": [-0.46, 1.82, 9.39], "H105": [9.44, 4.3, 9.36]}}, {"charge": "−1", "unpaired_electrons": 0, "carriers": "on or beside the defect", "lowest_of_the_charges_tried_at_fermi_levels": "above 5.12 eV", "formation_energy_in_hse06_ev": 11.0, "formation_energy_in_r2scan_ev": 10.35, "correction_included_in_hse06_ev": 0.11, "bonds_of_the_added_H": "Y at 2.16, Y at 2.26, Y at 2.28, Y at 2.46 Å", "other_minima": [{"uncorrected_energy_over_this_in_hse06_ev": -0.22, "unpaired_electrons": 2, "carriers": "some trapped elsewhere in the film"}], "unpaired_electrons_tried_in_either_method": [0, 2], "starts": {"HSE06": 2, "r²SCAN": 16}, "largest_force_ev_per_angstrom": 0.017, "relaxed_positions_of_atoms_that_moved_over_0.15_angstrom": {"O2": [4.87, 6.57, 10.18], "O9": [6.24, 10.29, 4.9], "O12": [2.14, 4.74, 11.12], "O19": [7.79, 6.97, 9.13], "O26": [9.99, 2.36, 0.53], "O29": [8.38, 6.75, 6.35], "O30": [1.18, 4.24, 8.49], "O31": [0.49, 1.65, 9.09], "O38": [6.76, 3.14, 9.14], "O40": [5.06, 5.12, 7.94], "O45": [6.02, 11.81, 7.85], "O46": [9.24, 0.7, 8.93], "O52": [0.29, 1.77, 6.23], "O62": [8.02, 9.82, 9.32], "Y68": [8.15, 11.43, 7.73], "Y71": [10.88, 3.36, 7.71], "Y81": [0.42, 3.29, 10.74], "Y88": [8.39, 10.82, 11.32], "Y93": [2.2, 1.22, 7.15], "Y95": [6.4, 8.42, 10.1], "Y103": [8.49, 2.38, 10.3], "H105": [10.02, 3.93, 9.6]}}]}